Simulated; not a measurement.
{"property": "how strain changes a hop's barrier", "host": "bixbyite In2O3", "formula": "In2O3", "defect": "an interstitial Mn", "symbol": "Mn_i", "method": "Plane-wave PAW DFT, in a supercell of 160 sites with one k-point away from Γ, Gaussian smearing of 0.01 eV and no symmetry, at 0 K and without vibrations, dispersion or spin–orbit coupling. The starts are the lowest form and the highest saddle of the lowest path for long-range travel that a search with elastic bands had found in r²SCAN, without strain and with an older build. r²SCAN relaxed the atoms to 0.005 eV/Å without strain, and to 0.01 at each strain of the series. The saddle, to twice those forces, came from a minimum-mode search that tested its curvature and order once but not its ends, and was mostly followed by relaxations across that mode and our own Newton steps along it. HSE06 and PBEsol each moved the atoms again, without strain. Each method has its own lattice and elastic constants, and its cutoff's middle is 570 eV in r²SCAN, 510 eV in HSE06 and 510 eV in PBEsol. Each relaxed cell was searched for lower electronic states, with an open shell's net spin held. A strained one starts from the unstrained structure and magnetic order, so another form may come lower under strain. Dipoles come from the stress less the perfect supercell's, averaged over the defect's own symmetry. Charged formation energies have Kumagai and Oba's correction, with r²SCAN's static permittivity and its slope in the strain. Their dipoles take the band edge's own slope, in place of the program's estimated offset. A barrier is a plain difference of energies.", "known_error": "This kind missed its check against measurements. The main methods missed five measured migration volumes, all small, by 93% of their mean size on average. Only one was in a host with a gap, germanium, where r²SCAN has the right sign but over twice the size. No saddle's anisotropy was checked. A migration volume can depend on the supercell's size, mostly in oxides and Ge. In r²SCAN a larger supercell changed 13 of 77 migration volumes by over 10% and 0.5 Å³, with a median of 19% among those. Ten of them were among the 32 in oxides, and two among the five in Ge.", "definitions": "Strain and stress are positive in tension. The conventional cell's a lies along x and its b in the plane of x and y, and tensors are listed as xx, yy, zz, yz, xz and xy. The elastic dipole is minus the formation energy's slope in the strain, with the atoms' chemical potentials fixed. The relaxation volume is that energy's slope in the pressure, where 1 Å³ is 6.24 meV/GPa. It's the crystal's change of volume at a fixed number of sites. An atom's listed neighbours are only its nearest, and may leave out bonds that are over about a tenth longer. A charged defect's values depend on where its electrons go, and have the Fermi level tied to the valence band's top unless they name the conduction band. Where a strain splits either edge, dipoles and slopes take its mean. The barrier is the saddle's energy over the lowest form's, which needn't lie beside it, and leaves out the defect's formation. The migration dipole is the saddle's less the mean over the lowest form's orientations, and a positive migration volume means that pressure raises the barrier. Under biaxial strain the crystal is a film on the named plane with a free face, and under uniaxial stress a bar along the named direction with free sides, both by linear elasticity. Slopes are for the printed orientation under each equivalent plane or direction. The series takes at each sign the one that lowers the energy most, as if the defect could turn, and does so for the form and the saddle separately, so it gives the easiest copy of this hop, which needn't be enough for long-range travel. The barrier's slopes hold only while a strain splits the lowest form's orientations by less than kT.", "notes": ["In the search its energy depended noticeably on the supercell's size.", "Another form lay within 0.15 eV of the lowest, and could fall below it under strain.", "This charge needn't be the stable one at a given Fermi level.", "The series changes the barrier by more than the margin at which the search met another saddle on this path. No such rival was strained, so at the larger strains this needn't be the barrier to travel.", "All the methods share a supercell and k-point that needn't have the host's symmetry. Where an unpaired electron has nearly equal orbitals to choose from, that can pick one or turn the dipole."], "host_crystal": {"space_group": "Ia-3", "a_b_c_Å": {"r²SCAN": [10.157, 10.157, 10.157], "HSE06": [10.139, 10.139, 10.139], "PBEsol": [10.161, 10.161, 10.161]}, "volume_per_atom_Å3": {"r²SCAN": 13.1, "HSE06": 13.03, "PBEsol": 13.11}, "bulk_modulus_GPa": {"r²SCAN": 169, "HSE06": 171, "PBEsol": 159}, "elastic_constants_in_r²SCAN_GPa": {"C11": 254, "C12": 127, "C44": 65}, "band_gap_eV": {"r²SCAN": 1.67, "HSE06": 2.64, "PBEsol": 1.04}, "gap_under_pressure_meV_per_GPa": {"r²SCAN": 33.7, "HSE06": 37.1, "PBEsol": 33.1}}, "lowest_form": {"charge": 3, "net_spin_μB": 4, "structure_in_r²SCAN": {"point_group_within_0.04_Å": "1", "in_words": "One Mn lies between the sites, with 5 O at 1.93 to 2.12 Å and 4 In at 2.66 to 2.72 Å. One In has 3 O at 2.06 to 2.07 Å, 3 O at 2.32 to 2.44 Å and 1 Mn at 2.67 Å, and lies 0.55 Å from a site of In, which in the perfect crystal has 6 neighbours at a mean 2.18 Å. The host's other largest moves are O by 0.41 Å, O by 0.40 Å, O by 0.33 Å and O by 0.33 Å. The largest moments, in μB, are 3.54 on Mn and 0.11 on O.", "nearest_atoms_Å": ["In -0.77 -0.74 -0.79", "Mn 0.77 0.74 0.79", "O -1.15 0.91 0.80", "O 0.85 0.88 -1.14", "O 0.58 0.90 2.78", "O 2.79 0.62 0.86", "O 0.53 -1.83 -1.96", "O -1.88 -1.89 0.52", "O -1.93 0.58 -1.89", "O 0.91 -1.37 0.86", "In 2.23 -0.61 2.56", "In -0.55 2.66 2.14", "In 2.52 2.31 -0.59"]}, "Bader_charges_and_volumes_in_r²SCAN": "Mn +1.67 e and 7.9 Å³; In +1.91 e and 12.2 Å³; the perfect host's In +1.96 e and 12.3 Å³; the perfect host's O -1.30 e and 13.6 Å³", "elastic_dipole_eV": {"r²SCAN": [10.7, 18.0, 11.7, 0.4, 3.5, 2.4], "HSE06": [10.9, 17.9, 11.9, 0.5, 3.4, 2.7], "PBEsol": [10.1, 17.8, 11.2, 0.2, 3.7, 2.3]}, "relaxation_volume_Å3": {"r²SCAN": 12.8, "HSE06": 12.7, "PBEsol": 13.1}, "relaxation_volume_with_the_Fermi_level_at_the_conduction_band_Å3": {"r²SCAN": 29.0, "HSE06": 30.5, "PBEsol": 29.1}}, "saddle": {"charge": 3, "net_spin_μB": 4, "structure_in_r²SCAN": {"point_group_within_0.04_Å": "2", "in_words": "One Mn lies between the sites, with 2 O at 1.82 Å, 2 O at 2.08 Å and 1 In at 2.58 Å. The host's other largest moves are In by 0.31 Å. The largest moments, in μB, are 3.45 on Mn, 0.14 on O and 0.14 on O.", "nearest_atoms_Å": ["Mn 0.00 0.00 0.00", "O 1.24 1.00 -0.88", "O 1.24 -1.00 0.88", "O -0.97 -1.20 -1.39", "O -0.97 1.20 1.39", "In -2.58 0.00 0.00"]}, "Bader_charges_and_volumes_in_r²SCAN": "Mn +1.60 e and 8.1 Å³", "elastic_dipole_eV": {"r²SCAN": [19.8, 18.7, 19.1, 1.4, 0.0, 0.0], "HSE06": [19.5, 18.6, 19.2, 1.8, 0.0, 0.0], "PBEsol": [19.1, 17.9, 18.1, 1.1, 0.0, 0.0]}, "relaxation_volume_Å3": {"r²SCAN": 18.2, "HSE06": 17.9, "PBEsol": 18.5}, "relaxation_volume_with_the_Fermi_level_at_the_conduction_band_Å3": {"r²SCAN": 34.4, "HSE06": 35.7, "PBEsol": 34.4}}, "hop": {"largest_moves_between_its_ends": "Mn by (0.0, 1.0, -0.1) Å", "barrier_eV": {"r²SCAN": 0.74, "HSE06": 0.71, "PBEsol": 0.63}, "migration_dipole_eV": {"r²SCAN": [6.3, 5.1, 5.6, 1.4, 0.0, 0.0], "HSE06": [5.9, 5.0, 5.6, 1.8, 0.0, 0.0], "PBEsol": [6.0, 4.8, 5.0, 1.1, 0.0, 0.0]}, "migration_volume_Å3": {"r²SCAN": 5.4, "HSE06": 5.1, "PBEsol": 5.3}, "slopes_of_the_barrier": {"meV_per_%_of_biaxial_strain": {"(0 0 1)": {"r²SCAN": -58, "HSE06": -54, "PBEsol": -57}, "(0 1 0)": {"r²SCAN": -67, "HSE06": -65, "PBEsol": -63}, "(1 0 0)": {"r²SCAN": -44, "HSE06": -48, "PBEsol": -38}}, "meV_per_%_of_strain_under_uniaxial_stress": {"[1 1 0], [1 -1 0]": {"r²SCAN": -20, "HSE06": -18, "PBEsol": -19}, "[1 0 -1], [1 0 1]": {"r²SCAN": -23, "HSE06": -22, "PBEsol": -21}, "[0 1 -1]": {"r²SCAN": 3, "HSE06": 7, "PBEsol": 2}, "[0 1 1]": {"r²SCAN": -33, "HSE06": -40, "PBEsol": -27}}}, "classical_rates_with_an_assumed_prefactor_of_1e13_per_s": {"at_400_°C": {"log10_of_hops_per_s": {"r²SCAN": 7.5, "HSE06": 7.7, "PBEsol": 8.3}, "factor_at_1_GPa_of_pressure": {"r²SCAN": 0.56, "HSE06": 0.58, "PBEsol": 0.57}, "range_of_the_methods_in_decades": 0.8}}}, "agreement_of_the_methods": "Each of the defect's volumes and slopes has 3 methods. Of the 11 that aren't close to zero, they agree on every sign, and their range is a median 7% of the largest size.", "series_in_r²SCAN": {"hydrostatic_pressure": {"volume_change_%": [-1.5, 0.0, 1.5], "pressure_GPa": [2.63, 0.0, -2.44], "lowest_form": {"mean_distance_from_Mn_to_its_5_nearest_O_Å": [2.0, 2.003, 2.005]}, "saddle": {"mean_distance_from_Mn_to_its_2_nearest_O_Å": [1.815, 1.817, 1.819]}, "barrier_eV": [0.829, 0.74, 0.66]}, "biaxial_strain_on_(0 0 1)_unless_another_is_named": {"strain_%": [-2.0, -1.0, 0.0, 1.0, 2.0], "stress_GPa": [-5.35, -2.6, 0.0, 2.47, 4.81], "volume_change_per_unit_strain": 1.0, "lowest_form": {"plane": ["(0 1 0)", "(0 1 0)", null, "(1 0 0)", "(1 0 0)"], "mean_distance_from_Mn_to_its_5_nearest_O_Å": [1.988, 1.996, 2.003, 2.0, 1.996]}, "saddle": {"plane": ["(1 0 0)", "(1 0 0)", null, "(0 1 0)", "(0 1 0)"], "mean_distance_from_Mn_to_its_2_nearest_O_Å": [1.811, 1.814, 1.817, 1.817, 1.814]}, "barrier_eV": [1.023, 0.878, 0.74, 0.735, 0.74]}, "uniaxial_stress_along_[1 1 0]_unless_another_is_named": {"strain_%": [-1.0, 0.0, 1.0], "stress_GPa": [-1.76, 0.0, 1.7], "volume_change_per_unit_strain": 0.34, "lowest_form": {"direction": ["[1 0 -1]", null, "[1 1 0]"], "mean_distance_from_Mn_to_its_5_nearest_O_Å": [1.994, 2.003, 2.002]}, "saddle": {"direction": ["[0 1 -1]", null, "[0 1 1]"], "mean_distance_from_Mn_to_its_2_nearest_O_Å": [1.82, 1.817, 1.823]}, "barrier_eV": [0.818, 0.74, 0.745]}}, "run_times": ["r²SCAN relaxation and search for lower states of the perfect supercell, in the DFT code (160 atoms): 91 s on 16 vCPUs (AMD EPYC).", "r²SCAN relaxation and search for lower states, in the DFT code (161 atoms): 234 s on 16 vCPUs (Intel Xeon 6975P-C).", "r²SCAN relaxations and searches for lower states under strain of the perfect supercell, in the DFT code, 7 runs (160 atoms): 135 to 301 s each on 16 vCPUs (AMD EPYC).", "r²SCAN relaxations and searches for lower states under strain, in the DFT code (161 atoms): 4,485 s on 16 vCPUs (Intel Xeon).", "r²SCAN saddle search and search for lower states, in the DFT code (161 atoms): 1,579 s on 16 vCPUs (Intel Xeon 6975P-C).", "r²SCAN saddle searches and searches for lower states under strain, in the DFT code (161 atoms): 2,394 s on 16 vCPUs (Intel Xeon).", "HSE06 relaxation and search for lower states of the perfect supercell, in the DFT code (160 atoms): 33 s on one H200.", "HSE06 relaxation and search for lower states, in the DFT code (161 atoms): 2,027 s on 16 vCPUs (AMD EPYC 9755).", "HSE06 saddle search and search for lower states, in the DFT code (161 atoms): 1,395 s on 16 vCPUs (AMD EPYC).", "PBEsol relaxation and search for lower states of the perfect supercell, in the DFT code (160 atoms): 94 s on 8 vCPUs (AMD EPYC).", "PBEsol relaxation and search for lower states, in the DFT code (161 atoms): 400 s on 8 vCPUs (Intel Xeon).", "PBEsol saddle search and search for lower states, in the DFT code (161 atoms): 216 s on 8 vCPUs (AMD EPYC)."]}